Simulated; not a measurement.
{"formula": "Rb3Na3CdI8", "space_group": "R-3m", "property": "electric field gradients and quadrupole couplings", "method": {"name": "r²SCAN+rVV10", "program": "dft", "known_error": "In our tests on 74 crystals, 83 quadrupole couplings of various elements lay typically 10% from the measured ones, and within 25% four times in five, though small ones can be far off."}, "notes": ["The gradients are for atoms at rest. Vzz is the tensor's principal value of largest size. A coupling is the size of eQVzz/h, for the isotope's tabulated quadrupole moment Q (Stone, IAEA, INDC(NDS)-0833, 2021). A site's number counts its element's sites in the structure's order.", "Spin–orbit coupling is left out, which can move the gradients at and beside I. In our tests it moved some heavy elements' by next to nothing, and Bi's in Bi₂Se₃ by over half.", "The remaining notes are on the crystal's structure and ground state.", "The gap of a halide in r²SCAN+rVV10 is typically 25 to 35% too narrow, by our tests.", "With spin–orbit coupling a gap in r²SCAN+rVV10 is usually too narrow, so it needn't be nearer the real one than the gap without."], "structure": {"cell": {"a": 9.266, "c": 25.009}, "sites": [["Rb", "9d", 0.5, 0, 0.5], ["Na", "9e", 0.5, 0, 0], ["Cd", "3a", 0, 0, 0], ["I", "6c", 0, 0, 0.2623], ["I", "18h", 0.1579, 0.8421, 0.0675]], "relaxed_in": "r²SCAN+rVV10", "starting_structure": "a calculated one from the Alexandria database"}, "values": {"sites": {"Rb": {"Vzz_1e21_V_per_m2": -3.12, "asymmetry": 0.0, "isotope": "87Rb", "quadrupole_coupling_size_MHz": 10.1, "highest_NQR_line_MHz": 5.03}, "Na": {"Vzz_1e21_V_per_m2": 0.17, "asymmetry": 0.33, "isotope": "23Na", "quadrupole_coupling_size_MHz": 0.428, "highest_NQR_line_MHz": 0.218}, "Cd": {"Vzz_1e21_V_per_m2": 0.76, "asymmetry": 0.0}, "I1": {"Vzz_1e21_V_per_m2": 2.7, "asymmetry": 0.0, "Vzz_axis": "along c", "isotope": "127I", "quadrupole_coupling_size_MHz": 44.9, "highest_NQR_line_MHz": 13.5}, "I2": {"Vzz_1e21_V_per_m2": 17.3, "asymmetry": 0.15, "Vzz_axis": "towards a neighbouring Cd", "isotope": "127I", "quadrupole_coupling_size_MHz": 287, "highest_NQR_line_MHz": 85.8}}}, "ground_state": {"method": "r²SCAN+rVV10", "program": "dft", "energy_above_hull_meV_per_atom": 34, "magnetic_order": "none"}, "notes_on_the_results": {"notes": ["By Löwdin's projections, I1's p orbital along the axis of Vzz holds 1.91 electrons, and the two across it 1.91 each on average; I2's p orbital along the axis of Vzz holds 1.84 electrons, and the two across it 1.92 each on average. These counts move charge from anions to cations, so they compare only between sites with like neighbours, and to about 0.03 electron. In our tests an imbalance of under 0.2 electron followed the gradient poorly."]}, "run_times": {"this_property": ["r²SCAN+rVV10 single point with electric field gradients (15 atoms, 4×4×4 k-mesh): 52 s on 4 vCPUs (Intel Xeon).", "r²SCAN+rVV10 single point (15 atoms, 4×4×4 k-mesh): 71 s on 4 vCPUs (Intel Xeon).", "Together these used 8.2 vCPU-minutes."]}}